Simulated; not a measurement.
{"formula": "LiYCr2O8", "space_group": "I-4m2", "property": "Bader charges", "method": {"name": "r²SCAN, with Bader's analysis of the density", "program": "our DFT code", "known_error": "In our tests on over 100 crystals, our DFT code's and VASP's mean charges of an element differed by 0.01 e in the median, and by about 0.3 e at most, in perchlorates, where our DFT code's match a calculation with all the electrons."}, "notes": ["Sites are numbered by element in the order of the structure's list, and are given only where an element's atoms differ by 0.05 e or more.", "A Bader charge is not an oxidation state: in a salt it's usually smaller, and in an alloy it also counts how the atoms share the space.", "Our own script averages the atoms' charges, and gives any maximum of the density on a bond between two like atoms of a non-metal or metalloid to those atoms.", "The remaining notes are on the crystal's structure and ground state.", "The gap in r²SCAN is typically 20 to 30% too narrow, by our tests."], "structure": {"cell": {"a": 7.042, "c": 6.145}, "sites": [["Li", "2a", 0, 0, 0], ["Y", "2c", 0, 0.5, 0.25], ["Cr", "2b", 0, 0, 0.5], ["Cr", "2d", 0, 0.5, 0.75], ["O", "8i", 0.1863, 0, 0.6584], ["O", "8i", 0.3172, 0, 0.0838]], "relaxed_in": "r²SCAN", "starting_structure": "a calculated one, made by putting other elements into a structure from the Materials Project or the Crystallography Open Database and relaxing it with the learned potential PET-OMat"}, "values": {"mean_charges_e": {"Li": 0.94, "Y": 2.32, "Cr": 2.2, "O": -0.96}, "charges_of_unlike_sites_e": {"Cr1": 2.23, "Cr2": 2.18}, "mean_basin_volumes_Å3": {"Li": 3.7, "Y": 11.9, "Cr": 6.9, "O": 15.4}}, "ground_state": {"method": "r²SCAN", "program": "our DFT code", "energy_above_hull_meV_per_atom": 3, "magnetic_order": "none"}, "run_times": {"this_property": ["Our DFT code, r²SCAN single point with Bader charges (12 atoms, 256 k-points): 27 s on 4 vCPUs (Intel Xeon)."]}}